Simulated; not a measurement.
{"fragment": "Ni(tmeda)", "formula": "NiC6H16N2", "abbreviations": {"tmeda": "tetramethylethylenediamine, C6H16N2"}, "face": "NiAl(110)", "about": "Part of a network of reactions for the thermal atomic layer deposition of NiAl on itself. The slab was cut from the crystal at rev-vdW-DF2's lattice (a = 2.881 Å), and is 6.2 Å thick, with its lowest 50% of atoms held and Al and Ni outermost. In rev-vdW-DF2 it had the lowest surface energy of 8 endings of 5 low-index faces that aren't polar, each in its smallest cell, at chemical potentials midway between those of the film's equilibria with its two neighbouring solids. In rev-vdW-DF2's tests of this slab with Cl, CO and an adatom, a finer k-mesh than the energies' moved an energy of adsorption by up to 0.02 eV (1.2%), a wider cell (where the site was the same) by 0.01 eV (1.1%), and more held layers by 0.04 eV (2.9%), where the percentages are of those energies' mean size.", "method": "Plane-wave PAW DFT. rev-vdW-DF2 made the structures and vibrations, from starts that learned potentials proposed, and r²SCAN+rVV10, optB88-vdW and RPBE are single points on those structures. optB88-vdW is close kin to rev-vdW-DF2, so their agreement shows little, and RPBE has no dispersion, so it binds large fragments too weakly. A star marks what is adsorbed. Each fragment is alone in its cell on a clean face, where a film that grows is crowded and rough. Energies are electronic, with no zero-point energy unless they say so. The slab is Al32Ni32, with its lowest 32 atoms held, in a cell of 0.94 nm² by 25 Å, with a dipole correction. Its k-mesh is 2×2 shifted for structures and 3×3 for energies, which are extrapolated from a Gaussian smearing of 0.2 eV. Each energy had a search for lower electronic states. rev-vdW-DF2's also tested for a magnet, and the other methods have spin only where it found one. Free molecules and solids were relaxed in rev-vdW-DF2 too, in cells and meshes of their own, and each method has one cutoff for them and the slab. Atoms count as bonded within 1.22 times the sum of their covalent radii plus 0.1 Å, and hollows of different stacking aren't told apart. Wavenumbers are with the slab held still, so by the reduced mass the stretch of a bond to one of its atoms is too low, by up to about half where that atom is much the lighter.", "search": "The learned potential PET-MAD relaxed 112 starts, which were made by docking it at random sites. It then tried 96 changes to the lowest. Another learned potential relaxed 144 more starts. DFT relaxed 5 of the proposed structures.", "known_errors": ["Against 9 binding energies of H, O and small molecules on Ru, Rh and Ir, derived from measurements, the mean absolute error was 0.33 eV (29% of the mean size) in rev-vdW-DF2, 0.49 (43%) in r²SCAN+rVV10, 0.33 (29%) in optB88-vdW and 0.29 (25%) in RPBE. In rev-vdW-DF2, all of them were too strong. RPBE's error is mostly that of NH₃ and two alkanes, which it binds too weakly or not at all. In rev-vdW-DF2, 7 differences between them of over 0.2 eV (0.61 on average) were 25% off, and 100% had the right sign. So rev-vdW-DF2 missed our pass mark (0.2 eV and 25%, with differences under 50% off and 85% right in sign). Trends between faces are barely tested. No measured case had a halogen, a precursor or a large ligand, or was on Mo or a compound.", "In all 26 whole reactions that were checked against tabulated enthalpies (of metal halides, carbonyls and RuO₄), all four methods put the way from the gaseous precursor to the film too far uphill, by a mean 1.6 to 1.9 eV a molecule (47% to 57% of the mean size). Their spread doesn't show this error, and how it's shared among the steps is unknown.", "A random 75 early fragments were searched again, about three times as hard and from another seed. In rev-vdW-DF2 that found a state over 0.1 eV lower (3% of a mean formation energy) in 6 of them, by at most 0.8 eV. The larger ones among them had had about 50 to 65 starts on PET-MAD, where later ones have 112."], "formation_energy_eV": {"reaction": "Ni(solid) + 6 CH4(g) + 2 NH3(g) → Ni(tmeda)* + 7 H2(g)", "rev-vdW-DF2": 4.72, "r²SCAN+rVV10": 5.38, "optB88-vdW": 4.54, "RPBE": 7.35, "range": "2.81 eV, 51% of their mean size (0.84 eV without RPBE)", "signs": "agree"}, "in_rev-vdW-DF2": {"bonded": "Ni to 2 Al and 2 Ni", "bonds_to_the_slab_Å": {"Ni1–Ni(s)": [2.43, 2.43], "Ni1–Al(s)": [2.58, 2.58]}, "own_bonds_Å": {"Ni1–N6": 2.16, "C2–N6": 1.48, "N6–C7": 1.48, "N6–C11": 1.48, "C11–C14": 1.51, "Ni1–N17": 2.16, "C14–N17": 1.48, "N17–C18": 1.48, "N17–C22": 1.48}, "bader_charge_e": -0.06, "bader_charges_e": {"Ni1": -0.1, "C2": 0.29, "N6": -0.93, "C7": 0.29, "C11": 0.31, "C14": 0.31, "N17": -0.93, "C18": 0.29, "C22": 0.29}, "work_function_eV": {"clean": 4.89, "with_it": 2.9}, "d_band_centre_of_the_bonded_atoms_when_clean_eV": -1.53, "largest_move_of_a_slab_atom_Å": 0.11, "wavenumbers_cm-1": "37 43 56 68 107 109 122 158 176 189 195 224 246 268 294 304 306 372 386 433 445 460 468 586 764 785 923 932 982 990 1001 1028 1054 1074 1079 1106 1139 1161 1193 1215 1218 1262 1266 1332 1368 1381 1381 1405 1412 1415 1419 1421 1426 1434 1435 1439 1444 1449 1453 2858 2859 2861 2864 2868 2881 2975 2975 2977 2991 2994 2998 3016 3016 3031 3032", "poses_and_their_eV_above_it_on_the_structures_mesh": [["Ni to 2 Al and 2 Ni", 0.0], ["Ni to 2 Al and 1 Ni", 0.02], ["Ni to 2 Al and 2 Ni", 0.06]], "structure_Å": "Ni1 0.00 0.00 1.74; C2 -1.97 -1.92 3.24; H3 -2.01 -2.60 2.39; H4 -2.21 -2.48 4.17; H5 -2.73 -1.13 3.09; N6 -0.63 -1.30 3.34; C7 0.36 -2.39 3.48; H8 0.19 -2.95 4.42; H9 0.27 -3.08 2.63; H10 1.38 -1.99 3.47; C11 -0.61 -0.44 4.54; H12 -1.53 0.16 4.54; H13 -0.63 -1.06 5.46; C14 0.61 0.45 4.54; H15 1.53 -0.16 4.54; H16 0.63 1.07 5.46; N17 0.64 1.31 3.34; C18 1.98 1.92 3.24; H19 2.01 2.60 2.39; H20 2.73 1.13 3.10; H21 2.21 2.48 4.17; C22 -0.36 2.39 3.48; H23 -0.27 3.08 2.62; H24 -1.38 2.00 3.47; H25 -0.18 2.96 4.42; Al(s) -1.62 1.14 0.09; Al(s) 1.61 -1.14 0.09; Ni(s) 0.88 1.26 -0.14; Ni(s) -0.88 -1.26 -0.14"}, "run_times": ["a search for a fragment's poses with the learned potential PET-MAD (89 atoms): 1,245 s on 16 vCPUs (Intel Xeon).", "relaxations with a learned potential, and not DFT (89 atoms): 21 s on one shared H100.", "rev-vdW-DF2 relaxation of a slab, 6 runs (64 to 89 atoms): 23 to 890 s each on 16 vCPUs (AMD EPYC, Intel Xeon).", "rev-vdW-DF2 single point on a slab, with a search for lower electronic states, 4 runs (64 to 89 atoms): 12 to 574 s each on 16 vCPUs (AMD EPYC, Intel Xeon).", "r²SCAN+rVV10 single point on a slab, with a search for lower electronic states, 2 runs (64 to 89 atoms): 68 to 104 s each on 16 vCPUs (AMD EPYC).", "optB88-vdW single point on a slab, with a search for lower electronic states, 2 runs (64 to 89 atoms): 25 to 45 s each on 16 vCPUs (AMD EPYC).", "RPBE single point on a slab, with a search for lower electronic states, 2 runs (64 to 89 atoms): 17 to 53 s each on 16 vCPUs (AMD EPYC, Intel Xeon).", "rev-vdW-DF2 force constants of an adsorbate by finite differences in the DFT code, 5 runs (89 atoms): 377 to 615 s each on 16 vCPUs (AMD EPYC, Intel Xeon)."]}